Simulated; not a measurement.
{"formula": "AcMnCuH6", "space_group": "P-6m2", "property": "band gap", "method": {"name": "HSE06, without phonons or spin–orbit coupling", "program": "dft", "known_error": "In our tests HSE06 closed several narrow gaps, of up to 0.3 eV, and an optical one of 0.75 eV. A zero can also be false where the real crystal has a lower symmetry."}, "notes": ["The run keeps the crystal's symmetry, so it could miss a gap that needs orbitals or charges to order.", "The remaining notes are on the crystal's structure and ground state.", "r²SCAN can give a metal moments that are too large, or that the real one lacks, and can choose the wrong order."], "structure": {"cell": {"a": 4.595, "c": 4.759}, "sites": [["Ac", "1a", 0, 0, 0], ["Mn", "1d", "1/3", "2/3", 0.5], ["Cu", "1f", "2/3", "1/3", 0.5], ["H", "6n", 0.4961, 0.5039, 0.263]], "relaxed_in": "r²SCAN", "starting_structure": "a calculated one from the Alexandria database"}, "values": {"band_gap_eV": 0.0}, "ground_state": {"method": "r²SCAN", "program": "dft", "energy_above_hull_meV_per_atom": 10, "band_gap_eV": 0.0, "band_gap_with_spin_orbit_eV": 0.0, "magnetic_order": "antiferromagnetic"}, "notes_on_the_results": {"notes": ["The valence and conduction bands overlap, by at least 0.44 eV."]}, "run_times": {"this_property": ["HSE06 single point with band energies, 2 runs (18 atoms, 108 k-points, bands at 6 k-points, spin-polarised): 90 s to 1.7 min each on 32 vCPUs (Intel Xeon).", "PBEsol+U single point, 2 runs (18 atoms, 32 k-points, spin-polarised): 12 to 15 s each on 4 vCPUs (Intel Xeon).", "PBEsol+U search for the lowest filling of the orbitals (18 atoms, 32 k-points, spin-polarised, light settings): 8 s on 4 vCPUs (Intel Xeon).", "Together these used 1.7 vCPU-hours."]}}